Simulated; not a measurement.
{"formula": "Sc2FeCu", "space_group": "P4/mmm", "property": "magnetic ordering temperature, exchange couplings and magnons", "method": {"name": "r²SCAN linear response, with a classical Monte Carlo", "program": "The DFT code and UppASD 6.0.2"}, "notes": ["The spins are turned slightly, with all the electrons free to relax, and the energy is mapped on E = −Σ J e·e over pairs of unit vectors, so a positive J favours parallel spins.", "The Curie–Weiss temperature is much rougher than an ordering temperature, and can have the wrong sign where couplings compete.", "A coupling's neighbours are the number of such pairs that an atom of its first site has, on average.", "The remaining notes are on the crystal's structure and ground state.", "r²SCAN puts the magnetic metals Cr, Fe and Co too low in energy beside many of their compounds, so one that has been made can seem unstable, most of all where that element is among its competing phases.", "r²SCAN can give a metal moments that are too large, or that the real one lacks, and can choose the wrong order."], "caution": "Some of these results are doubtful; see the notes after them.", "values": {"curie_temperature_K": 660, "mean_field_temperature_K": 950, "curie_weiss_temperature_K": 950, "model_keeps_the_order": true, "magnon_bandwidth_meV": 630, "spin_wave_stiffness_meV_Å2": 934, "exchange_stiffness_pJ_per_m": 7.0, "mean_spins_with_what_they_induce_μB": {"Fe": 1.26}, "chief_couplings": [{"pair": "Fe–Fe", "distance_Å": 3.19, "neighbours": 4, "J_meV": 46.2}, {"pair": "Fe–Fe", "distance_Å": 4.52, "neighbours": 4, "J_meV": 5.3}, {"pair": "Fe–Fe", "distance_Å": 6.39, "neighbours": 4, "J_meV": 7.1}, {"pair": "Fe–Fe", "distance_Å": 6.59, "neighbours": 2, "J_meV": 12.9}, {"pair": "Fe–Fe", "distance_Å": 7.14, "neighbours": 8, "J_meV": -2.0}]}, "structure": {"cell": {"a": 3.194, "c": 6.588}, "sites": [["Sc", "2g", 0, 0, 0.2446], ["Fe", "1c", 0.5, 0.5, 0], ["Cu", "1d", 0.5, 0.5, 0.5]], "relaxed_in": "r²SCAN", "starting_structure": "a calculated one from the Alexandria database"}, "ground_state": {"method": "r²SCAN", "program": "dft", "energy_above_hull_meV_per_atom": 112, "magnetic_order": "ferromagnetic"}, "notes_on_the_results": {"notes": ["In this calculation it is a metal. The moment on Sc (0.41 μB) counts as induced, and not as a spin. Induced moments are by Hirshfeld's partitioning.", "All of one atom's couplings add up to: Fe +246 meV. The model fades them out between 12 and 24 Å, and each sum is of the faded ones, though the chief couplings are given whole.", "In the model this order is stable against every small turn, so no spiral, canting or other order lies lower.", "The magnons are from linear spin-wave theory without anisotropy. The higher magnons would be broadened by the electrons' spin flips.", "The response is on a k-mesh of 1,600 points, with a smearing of 0.1 eV.", "A metal's distant couplings converge slowly. In our test on 142 metals of up to 16 atoms, by the force theorem, a k-mesh 1.5 times as fine, with the couplings faded out by 36 Å, changed the mean-field temperature by a median 1%. It changed those stiffnesses and magnon speeds that we would give as values by a median 3%, and one in ten by over 14%, and it reversed the order's stability against small turns in 9 of the metals."]}, "run_times": {"this_property": ["r²SCAN single point (4 atoms, 216 k-points, spin-polarised, light settings): 6 s on 4 vCPUs (AMD EPYC).", "r²SCAN single point with exchange couplings (4 atoms, 1,600 k-points, spin-polarised): 9.6 min on 4 vCPUs (Intel Xeon).", "UppASD, classical Heisenberg Monte Carlo temperature scan with the model's ground state and spin waves (1 spin and 439 couplings per cell, supercells of some thousands of spins): 6.3 min on 2 vCPUs (AMD EPYC).", "Together these used 51 vCPU-minutes."]}}